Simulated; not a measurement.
{"formula": "Ba2Sr3In4", "space_group": "P-3m1", "property": "orbital make-up of the electronic states", "method": {"name": "r²SCAN, with Löwdin's projections of the states", "program": "our DFT code", "known_error": "In our tests on 61 crystals, our DFT code and VASP agreed within 0.05 eV on a centre and 1 point on a share nine times in ten, but another choice of orbitals often changes a share by 10 to 60% of itself, and typically moves a centre by 0.1 eV, or by 0.3 for an early metal's d and 0.7 for a metal's p."}, "notes": ["Our DFT code projects the states on free atoms' orbitals, made orthogonal by Löwdin's method, and our own script averages over energy, so counts and shares are approximate.", "A shell's centre is the mean energy of the middle 80% of its filled states, over all its element's atoms, and its marks are the means around their 10% and 90% points. Its count includes its share of the bonds, so a formally empty shell has one too.", "Energies are from the Fermi level, and states are counted down to −17 eV. A shell may have gaps between its marks, so its centre is a mean and needn't be a level. Weight in a distant band can pull a mark far out, and the centre too.", "Densities of states are of both spins, and are converged to about 5%, except beside narrow peaks and in dips. Those at the Fermi level are averaged over about 0.1 eV, so beside a steep edge they take in its tail.", "The rest of the states lies in shells that aren't named, such as most elements' outer s, or in no orbital, as between the atoms. Most metals' empty p shells aren't projected on, so their neighbours' counts and shares take in part of that weight.", "The empty d shells of Ba and Sr are projected on for the shares, and not for the counts.", "The d shells of Ba and Sr are wide enough to take in part of the neighbours' states, so their weight at the Fermi level can be too high.", "These states are calculated without spin–orbit coupling, which would split Ba 5p and In 5p."], "structure": {"cell": {"a": 5.869, "c": 11.518}, "sites": [["Ba", "2d", "1/3", "2/3", 0.2118], ["Sr", "1a", 0, 0, 0], ["Sr", "2d", "1/3", "2/3", 0.5961], ["In", "2c", 0, 0, 0.3718], ["In", "2d", "1/3", "2/3", 0.9097]], "relaxed_in": "r²SCAN", "starting_structure": "a calculated one from the Alexandria database"}, "values": {"filled_shells": {"Ba 5p": {"electrons_per_atom": 6.0, "centre_eV": -14.14, "lower_mark_eV": -14.3, "upper_mark_eV": -14.1}, "In 5s": {"electrons_per_atom": 1.6, "centre_eV": -5.15, "lower_mark_eV": -6.2, "upper_mark_eV": -3.1}, "In 5p": {"electrons_per_atom": 2.8, "centre_eV": -1.18, "lower_mark_eV": -3.4, "upper_mark_eV": -0.3}}, "states_at_the_fermi_level_per_eV_per_atom": 0.61, "mean_states_per_eV_per_atom_in_ranges_from_the_fermi_level": {"−1.5 to 0 eV": 0.76, "−0.3 to 0 eV": 0.57, "0 to 0.3 eV": 0.78, "0 to 1.5 eV": 0.71}, "shares_at_the_fermi_level_percent": {"In 5p": 47, "Sr 4d": 27, "Ba 5d": 17, "In 5s": 3, "the rest": 6}, "states_at_the_fermi_level_per_eV_per_atom_of_its_element": {"Ba 5d": 0.46, "Sr 4d": 0.5, "In 5s": 0.039, "In 5p": 0.65}}, "ground_state": {"method": "r²SCAN", "program": "our DFT code", "energy_above_hull_meV_per_atom": 64, "magnetic_order": "none"}, "notes_on_the_results": {"notes": ["Within 1.5 eV of the Fermi level the density of states, per eV and atom and averaged over about 0.1 eV, is highest (1.05) at −1.15 eV. Within 1.5 eV of the Fermi level it is lowest (0.55) at +1.35 eV."]}, "run_times": {"this_property": ["Our DFT code, r²SCAN single point with density of states, 2 runs (9 atoms, 147 k-points, 1,014-point k-mesh for the density of states): 25 to 26 s each on 16 vCPUs (AMD EPYC).", "Of these, the runs added for the analysis of the shells (methods run: r²SCAN) used 6.7 vCPU-minutes.", "Of these, the runs added for the analysis of the Fermi level (methods run: r²SCAN) used 6.9 vCPU-minutes.", "A calculation may also rest on runs that weren't added for it."]}}